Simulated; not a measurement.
{"formula": "DyMg3", "space_group": "Fm-3m", "property": "orbital make-up of the electronic states", "method": {"name": "r²SCAN, with Löwdin's projections of the states", "program": "our DFT code", "known_error": "In our tests on 61 crystals, our DFT code and VASP agreed within 0.05 eV on a centre and 1 point on a share nine times in ten, but another choice of orbitals often changes a share by 10 to 60% of itself, and typically moves a centre by 0.1 eV, or by 0.3 for an early metal's d and 0.7 for a metal's p."}, "notes": ["Our DFT code projects the states on free atoms' orbitals, made orthogonal by Löwdin's method, and our own script averages over energy, so counts and shares are approximate.", "A shell's centre is the mean energy of the middle 80% of its filled states, over all its element's atoms, and its marks are the means around their 10% and 90% points. Its count includes its share of the bonds, so a formally empty shell has one too.", "Energies are from the Fermi level, and states are counted down to −17 eV. A shell may have gaps between its marks, so its centre is a mean and needn't be a level. Weight in a distant band can pull a mark far out, and the centre too.", "Densities of states are of both spins, and are converged to about 5%, except beside narrow peaks and in dips. Those at the Fermi level are averaged over about 0.1 eV, so beside a steep edge they take in its tail.", "The d shell of Dy is wide enough to take in part of the neighbours' states, so its weight in the filled states and at the Fermi level can be too high.", "The remaining notes are on the crystal's structure and ground state.", "Dy is calculated as trivalent, with its 4f electrons held in the core, so their moment and levels are left out. Its PAW file is pslibrary's, regenerated with an added f projector that was set by agreement with VASP."], "caution": "Some of these results are doubtful; see the notes after them.", "values": {"filled_shells": {"Dy 5d": {"electrons_per_atom": 3.2, "centre_eV": -1.43, "lower_mark_eV": -3.2, "upper_mark_eV": -0.4}}, "states_at_the_fermi_level_per_eV_per_atom": 0.46, "mean_states_per_eV_per_atom_in_ranges_from_the_fermi_level": {"−1.5 to 0 eV": 0.57, "−0.3 to 0 eV": 0.39, "0 to 0.3 eV": 0.54, "0 to 1.5 eV": 0.54}, "shares_at_the_fermi_level_percent": {"Dy 5d": 58, "the rest": 42}, "states_at_the_fermi_level_per_eV_per_atom_of_its_element": {"Dy 5d": 1.07}}, "structure": {"cell": {"a": 7.29}, "sites": [["Dy", "4a", 0, 0, 0], ["Mg", "4b", 0.5, 0.5, 0.5], ["Mg", "8c", 0.25, 0.25, 0.25]], "relaxed_in": "r²SCAN", "starting_structure": "a measured one from the Crystallography Open Database"}, "ground_state": {"method": "r²SCAN", "program": "our DFT code", "energy_above_hull_meV_per_atom": 0, "magnetic_order_without_4f_moments": "none"}, "notes_on_the_results": {"notes": ["Within 1.5 eV of the Fermi level the density of states, per eV and atom and averaged over about 0.1 eV, is highest (1.07) at −0.90 eV. It stays above half of that from −1.18 to −0.58 eV. Within 1.5 eV of the Fermi level it is lowest (0.26) at +0.50 eV.", "The rest of the states lies in shells that aren't named, such as most elements' outer s, or in no orbital, as between the atoms. At the Fermi level it is so large that the named shells are a poor description. Most metals' empty p shells aren't projected on, so their neighbours' counts and shares take in part of that weight.", "The remaining notes are on the crystal's structure and ground state.", "Learned potentials relaxed some other structures of this formula and put them higher, and DFT didn't calculate them, so one may still be lower."]}, "run_times": {"this_property": ["Our DFT code, r²SCAN single point with density of states (4 atoms, 9×9×9 k-mesh, 16×16×16 k-mesh for the density of states): 11 s on 4 vCPUs (AMD EPYC)."]}}